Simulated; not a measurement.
{"formula": "SnSiSe4", "space_group": "P-42c", "property": "Raman spectrum", "method": {"name": "harmonic modes at Γ, from force constants by displacements in r²SCAN+rVV10, and Born charges and Raman tensors by perturbation theory in r²SCAN, with Placzek's formula for a powder's areas at 532 nm and 300 K, off resonance", "program": "The DFT code, with our own scripts for the modes, their symmetries and their areas", "known_error": "In our tests on 40 insulators, half of 110 measured Raman lines were met within 1.4%, and nine in ten within 7%; the line of largest area was the one that is measured strongest in 8 of 10 crystals (whose spectra we took from memory), and no efficiency was set against a measured one."}, "notes": ["Strongest means of largest area. Widths aren't calculated, and a narrow line may stand taller.", "Only a few kinds of bond are examined in naming a mode's motion, so it may also stretch others.", "Polar modes are given at their transverse frequencies, with only the Raman area that is scattered within about 15 cm⁻¹ of those. Their longitudinal and oblique waves scatter at other frequencies, and are left out of the lines, the total and the shares.", "Stability away from Γ wasn't calculated.", "The values leave out spin–orbit coupling."], "caution": "Some of these results are doubtful; see the notes after them.", "structure": {"cell": {"a": 5.861, "c": 9.689}, "sites": [["Sn", "2e", 0, 0, 0], ["Si", "2b", 0.5, 0, 0.25], ["Se", "8n", 0.2544, 0.2829, 0.6296]], "relaxed_in": "r²SCAN+rVV10", "starting_structure": "a calculated one from the Alexandria database"}, "values": {"lines_allowed_by_symmetry": 20, "strongest_line_cm-1": 194, "strongest_line_percent_of_area": 58, "strongest_line_efficiency_1e-9_per_cm_per_sr": 15000, "total_efficiency_1e-9_per_cm_per_sr": 26000, "lines": [{"frequency_cm-1": 55, "symmetry": "E", "area_percent_of_strongest": 4, "kinetic_energy_and_motion": "Se 99%; turns SiSe₄ groups"}, {"frequency_cm-1": 61, "symmetry": "E", "area_percent_of_strongest": 32, "kinetic_energy_and_motion": "Se 87%; turns SiSe₄ groups"}, {"frequency_cm-1": 65, "symmetry": "E", "area_percent_of_strongest": 5, "kinetic_energy_and_motion": "Se 63%, Sn 31%; shifts SiSe₄ groups"}, {"frequency_cm-1": 69, "symmetry": "B2", "area_percent_of_strongest": 4, "kinetic_energy_and_motion": "Se 66%, Sn 34%"}, {"frequency_cm-1": 88, "symmetry": "E", "area_percent_of_strongest": 4, "kinetic_energy_and_motion": "Se 55%, Sn 36%"}, {"frequency_cm-1": 89, "symmetry": "B1", "area_percent_of_strongest": "<1", "kinetic_energy_and_motion": "Se 74%, Sn 26%; bends SiSe₄ groups"}, {"frequency_cm-1": 100, "symmetry": "A1", "area_percent_of_strongest": "<1", "kinetic_energy_and_motion": "Se 100%; bends SiSe₄ groups"}, {"frequency_cm-1": 109, "symmetry": "B1", "area_percent_of_strongest": "<1", "kinetic_energy_and_motion": "Se 55%, Sn 45%"}, {"frequency_cm-1": 143, "symmetry": "E", "area_percent_of_strongest": "<1", "kinetic_energy_and_motion": "Se 83%; bends SiSe₄ groups"}, {"frequency_cm-1": 151, "symmetry": "B2", "area_percent_of_strongest": "<1", "kinetic_energy_and_motion": "Se 85%; bends SiSe₄ groups"}, {"frequency_cm-1": 194, "symmetry": "A1", "area_percent_of_strongest": 100, "kinetic_energy_and_motion": "Se 100%; bends SiSe₄ groups"}, {"frequency_cm-1": 205, "symmetry": "B2", "area_percent_of_strongest": 3, "kinetic_energy_and_motion": "Se 64%, Sn 36%; stretches Sn–Se"}, {"frequency_cm-1": 217, "symmetry": "B1", "area_percent_of_strongest": 3, "kinetic_energy_and_motion": "Se 96%; stretches Si–Se symmetrically"}, {"frequency_cm-1": 221, "symmetry": "A1", "area_percent_of_strongest": 6, "kinetic_energy_and_motion": "Se 100%; stretches Si–Se symmetrically"}, {"frequency_cm-1": 225, "symmetry": "E", "area_percent_of_strongest": 2, "kinetic_energy_and_motion": "Se 52%, Sn 48%; stretches Sn–Se"}, {"frequency_cm-1": 237, "symmetry": "B1", "area_percent_of_strongest": "<1", "kinetic_energy_and_motion": "Se 75%, Sn 25%; stretches Sn–Se"}, {"frequency_cm-1": 242, "symmetry": "E", "area_percent_of_strongest": 9, "kinetic_energy_and_motion": "Se 60%, Sn 39%; stretches Sn–Se"}, {"frequency_cm-1": 379, "symmetry": "B2", "area_percent_of_strongest": "<1", "kinetic_energy_and_motion": "Si 82%, Se 17%; stretches Si–Se antisymmetrically"}, {"frequency_cm-1": 396, "symmetry": "E", "area_percent_of_strongest": "<1", "kinetic_energy_and_motion": "Si 83%, Se 16%; stretches Si–Se antisymmetrically"}, {"frequency_cm-1": 465, "symmetry": "E", "area_percent_of_strongest": "<1", "kinetic_energy_and_motion": "Si 83%, Se 16%; stretches Si–Se antisymmetrically"}], "optical_modes_by_where_symmetry_allows_them": {"Raman": "3A1 + 4B1", "Raman and infrared": "4B2 + 9E", "neither Raman nor infrared": "4A2"}, "mean_electronic_permittivity": 6.91}, "ground_state": {"method": "r²SCAN+rVV10", "program": "dft", "energy_above_hull_meV_per_atom": 33, "magnetic_order": "none"}, "notes_on_the_results": {"notes": ["In the vibration at 194 cm⁻¹, with the largest move of an atom taken as 0.1 Å, the first-order changes of length include +0.03 Å for Si–Se (2.28 Å long) and +0.09 Å for Sn–Se (2.56 Å long).", "With a least direct gap of only 0.79 eV in r²SCAN+rVV10, the Raman strengths are rough, and in our test a gap of 1.2 eV gave ZnO the wrong strongest line. They grow fast as a gap narrows, so any error in the gap shows in them, and a laser of 2.33 eV that is near the real gap, or above it, gives other strengths, by resonance.", "The remaining notes are on the crystal's structure and ground state.", "At its size, the gap in r²SCAN+rVV10 is typically 20 to 40% too narrow, by our tests, and can be under half the real one."]}, "run_times": {"this_property": ["r²SCAN+rVV10 finite-difference Γ-point phonons with their ground state (12 atoms, 128 k-points): 4.3 min on 16 vCPUs (Intel Xeon).", "r²SCAN DFPT permittivity and Born charges with their ground state (12 atoms, 128 k-points, 432-point k-mesh for the density and further k-points of its own for the field's response): 2.1 min on 16 vCPUs (Intel Xeon).", "r²SCAN DFPT Raman tensors and χ⁽²⁾ with their ground state (12 atoms, 48 k-points, 486-point k-mesh for the density and further k-points of its own for the field's response): 12 min on 16 vCPUs (Intel Xeon).", "Together these used 5.0 vCPU-hours."]}}